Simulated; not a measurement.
{"formula": "IrSn2", "space_group": "Fm-3m", "property": "an error bar on a formation energy", "method": {"name": "BEEF-vdW's ensemble, starting from the crystal as relaxed in r²SCAN", "program": "VASP 6.6.1", "settings": {"compare": "elements"}, "run_in": "BEEF-vdW", "as_run": ["Energies in BEEF-vdW, by VASP. Each spread is one standard deviation over its ensemble of functionals, with the structures and densities held.", "The crystal was relaxed again in BEEF-vdW, without spin, as its ground state had no moments, and its volume grew by 4.9%."], "by_quantity": ["formation energy: BEEF-vdW, with its ensemble's spread"], "in_general": "The crystal, its elements and competing phases are relaxed in BEEF-vdW, a trained functional with an ensemble of variants (Wellendorff et al., 2012). Of our 124 nonmagnetic compounds, 65% had a measured enthalpy within one spread. BEEF-vdW's formation enthalpies were 0.18 eV per atom too shallow for insulators, 0.12 for carbides, nitrides and borides, and about right for intermetallics. The spread misses errors that all variants share, as in NiO. VASP gives the energies, their parts, forces and stresses, and ASE makes the ensemble's members from the parts. Our own scripts step the structures to their minima, take differences between phases, and work out the members' spread and shares."}, "notes": ["Energies in BEEF-vdW, by VASP. Each spread is one standard deviation over its ensemble of functionals, with the structures and densities held.", "It wasn't set against any competing phase."], "structure": {"cell": {"a": 6.367}, "sites": [["Ir", "4a", 0, 0, 0], ["Sn", "8c", 0.25, 0.25, 0.25]], "relaxed_in": "r²SCAN", "starting_structure": "a measured one from the Crystallography Open Database"}, "values": {"formation_energy_in_BEEF-vdW_in_eV_per_atom": -0.231, "spread_of_the_formation_energy_over_BEEF-vdW's_ensemble_in_eV_per_atom": 0.091}, "notes_on_the_results": {"notes": ["The crystal was relaxed again in BEEF-vdW, without spin, as its ground state had no moments, and its volume grew by 4.9%.", "Formation energy: −0.231 eV per atom, with a spread of 0.091, from fcc Ir (space group Fm-3m) and grey Sn (space group Fd-3m)."], "on_the_method": {"uncertainty_of_the_calculation": {"formation energy": "0.09 eV per atom"}}}, "run_times": {"this_calculation": ["VASP, BEEF-vdW single point (3 atoms, 4×4×4 k-mesh, light settings): 10 s on 16 vCPUs (AMD EPYC).", "The learned potential PET-OMat, finite-difference Hessian to precondition DFT's relaxation, 2 runs (3 atoms): 7 to 8 s each on 4 vCPUs (Intel Xeon).", "VASP, BEEF-vdW relaxation, 2 runs (3 atoms): 1.7 min (12×12×12 k-mesh, 3 steps) and 2.1 min (7×7×7 k-mesh, 4 steps) on 16 vCPUs.", "VASP, BEEF-vdW single point with its error ensemble, 3 runs: from 21 s (1 atom, 19×19×19 k-mesh) to 34 s (3 atoms, 12×12×12 k-mesh) on 16 vCPUs, summing to 85 s.", "Together these used 87 vCPU-minutes."]}}